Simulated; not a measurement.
{"reaction": "ZnClI → ZnI + Cl", "what": "Loss of Cl from chloroiodozinc as a radical, in the gas", "about": "Each species is calculated as one uncharged molecule in vacuum, in its lowest form found, whatever its form in a real solid, liquid or vapour. Molecules are chosen to fill series, and some have never been made.", "series": ["Loss of X from ZnIX as a radical, in the gas", "Loss of Cl from ZnClZ as a radical, in the gas"], "method": {"program": "Our DFT code, in Gaussian basis sets, with all electrons and scalar relativity (X2C).", "structures": "Shapes, conformers and spins were searched with the learned potential OrbMol-v2. The lowest few of each spin were then relaxed in PBE0-D3(BJ), which also gave the harmonic vibrations. That used x2c-TZVPPall on C and H, and the energies' basis on other atoms.", "energies": "Single points on those structures, each with a search for lower electronic states, in x2c-TZVPPall (quadruple zeta from K on) with added diffuse functions, and with no counterpoise correction. Open shells are unrestricted, and so is a singlet where that lowers it. Each species has the spin that is lowest in ωB97M-V, which is the main method. ωB97M(2) is a double hybrid.", "CCSD(T)": "On restricted Hartree–Fock orbitals, in x2c-TZVPPall, plus MP2's change on going to x2c-QZVPPall with added diffuse functions. Hf to Hg instead have cc-pwCVTZ-PP and cc-pwCVQZ-PP, with core potentials. The valence is correlated, with any shells just under it, and the rest is frozen. It isn't extrapolated to a complete basis.", "ωB97M-V in PySCF": "A repeat in a second code, PySCF, on the same structures, in def2-TZVPPD, which has core potentials beyond Kr and otherwise no relativity.", "thermal_terms": "An ideal gas at 1 bar, of rigid rotors with PBE0-D3(BJ)'s unscaled harmonic vibrations. The entropy of modes under about 100 cm⁻¹ is damped by Grimme's formula. Only one conformer counts, so entropies and free energies of floppy molecules are rough. All the methods share these terms, and the spin–orbit shift.", "charges_and_bond_orders": "Intrinsic charges and spin populations come from our DFT code's own form of intrinsic atomic orbitals, and bond orders are Wiberg–Mayer indices in similar orbitals.", "spin_orbit_coupling": "Its shift is that of self-consistent two-component PBE0, in a triple-zeta basis with spin–orbit core potentials on heavy atoms. A light degenerate radical has its first-order lowering instead, and a free F, Cl or Br atom has its hydride's shift plus that lowering (an atom's from our DFT code's built-in PBE atom)."}, "check_against_measurements": "On 36 measured main-group bond enthalpies (nearly all to H, halogens or alkyls, and none of them to Ga or In), ωB97M-V is off by a mean of 10 kJ/mol (3.1%), and passes the marks that were set beforehand. Its changes between like molecules are 18% off, and 40 of the 40 clear ones have the right sign. The other methods' mean errors are PBE0-D3(BJ) 4.7% on 39, r²SCAN-D4 5.4% on 39, ωB97M(2) 3.3%, CCSD(T) 3.3% on 38. Cases that the two ωB97M functionals were probably fitted to don't count for those.", "check_of_the_search": "Of 139 random reactions that were searched again, with 2.5 times the effort and other random starts, 0 of 263 species and 2 of 32 saddles came out over 4 kJ/mol lower. The largest fall in a barrier was 41 kJ/mol (13%). The reaction enthalpies moved by a mean of 0.1 kJ/mol (0.04%). That leaves out 1 whose repeat hadn't ended.", "products_less_reactants": {"enthalpy_at_298_K_kJ_per_mol": {"ωB97M-V": 423.6, "PBE0-D3(BJ)": 414.3, "r²SCAN-D4": 419.4, "ωB97M(2)": 422.7, "CCSD(T)": 425.1, "ωB97M-V in PySCF": 420.6}, "agreement": "The 6 values agree on its sign. They span 11 kJ/mol, or 3% of ωB97M-V's.", "its_parts_kJ_per_mol": {"ωB97M-V electronic energy": 430.5, "spin–orbit shift": -4.7, "PBE0-D3(BJ) zero-point energy": -3.9, "heating to 298 K": 1.7}, "PBE0-D3(BJ)_entropy_at_298_K_J_per_mol_K": 132, "ωB97M-V_Gibbs_energy_at_1_bar_kJ_per_mol": {"298 K": 384, "500 K": 357, "700 K": 329}, "D3(BJ)_dispersion's_part_of_PBE0's_value_kJ_per_mol": 3.3}, "the_broken_bond_in_PBE0-D3(BJ)": {"ligand": "Cl", "distances_Å": {"Zn–Cl": 2.077}, "bond_order": 0.47, "relaxed_force_constant_N_per_m": 262, "ligand's_intrinsic_charge_e": -0.69, "ligand's_Bader_charge_e": -0.56, "electronic_energy_to_part_the_unrelaxed_fragments_kJ_per_mol": 425, "their_relaxation_afterwards_kJ_per_mol": {"the rest": -5, "the ligand": 0}}, "ceilings_on_the_rate": {"method": "A rough ceiling, as no path was searched: the equilibrium constant, times the rate at which the two products would rejoin if every collision of hard spheres 5 Å across did so, and at most kT/h. A barrier to rejoining, a change of spin or the need to line up makes the real rate lower, perhaps by powers of ten. It's the forward rate alone, in the high-pressure limit, so a small molecule at a reactor's pressure can be far slower, and a surface far faster. The rates aren't checked against measurements, and an error of 10 kJ/mol changes one 8-fold at 300 °C. The methods share their entropies, whose error can be tenfold too, and isn't in the spread.", "200 °C": {"log10_of_the_rate_per_s": {"ωB97M-V": -29.9, "PBE0-D3(BJ)": -28.9, "r²SCAN-D4": -29.5, "ωB97M(2)": -29.8, "CCSD(T)": -30.1}, "spread_across_methods_in_powers_of_ten": 1.2, "in_ωB97M-V": {"set_by": "the products' parting", "ΔH_kJ_per_mol": 423, "log10_of_the_prefactor_of_exp(−ΔH/RT)_per_s": 16.8}}, "300 °C": {"log10_of_the_rate_per_s": {"ωB97M-V": -21.8, "PBE0-D3(BJ)": -20.9, "r²SCAN-D4": -21.4, "ωB97M(2)": -21.7, "CCSD(T)": -21.9}, "spread_across_methods_in_powers_of_ten": 1.0, "in_ωB97M-V": {"set_by": "the products' parting", "ΔH_kJ_per_mol": 423, "log10_of_the_prefactor_of_exp(−ΔH/RT)_per_s": 16.8}}, "400 °C": {"log10_of_the_rate_per_s": {"ωB97M-V": -16.0, "PBE0-D3(BJ)": -15.3, "r²SCAN-D4": -15.7, "ωB97M(2)": -16.0, "CCSD(T)": -16.1}, "spread_across_methods_in_powers_of_ten": 0.8, "in_ωB97M-V": {"set_by": "the products' parting", "ΔH_kJ_per_mol": 423, "log10_of_the_prefactor_of_exp(−ΔH/RT)_per_s": 16.8}}}, "species": [{"species": "ZnClI", "name": "chloroiodozinc", "formula": "ClIZn", "spin": "singlet", "starts_relaxed": {"by the learned potential": 8, "by DFT, until clearly higher": 3}, "in_PBE0-D3(BJ)": {"bonds_to_the_centre": [{"ligand": "Cl", "count": 1, "distances_Å": {"Zn–Cl": 2.077}, "bond_order": 0.47, "relaxed_force_constant_N_per_m": 262, "ligand's_intrinsic_charge_e": -0.69}, {"ligand": "I", "count": 1, "distances_Å": {"Zn–I": 2.384}, "bond_order": 0.63, "relaxed_force_constant_N_per_m": 192, "ligand's_intrinsic_charge_e": -0.56}], "angles_degrees": {"Cl–Zn–I": [180]}, "centre's_charge_e": {"intrinsic": 1.25, "Bader": 0.94}, "dipole_moment_D": 0.84, "highest_filled_level_eV": -8.12, "orbital_gap_eV": 6.33, "zero_point_energy_kJ_per_mol": 5.2, "entropy_at_298_K_J_per_mol_K": 298, "strongest_harmonic_infrared_bands_[cm⁻¹,km/mol]": [[229, 1], [464, 68]], "atoms_Å": "Zn 0.000 0.000 0.000; Cl 1.943 -0.176 0.712; I -2.230 0.202 -0.819"}}, {"species": "ZnI", "name": "zinc monoiodide", "formula": "IZn", "spin": "doublet", "⟨S²⟩_in_ωB97M-V": 0.756, "starts_relaxed": {"by the learned potential": 8, "by DFT, until clearly higher": 1}, "in_PBE0-D3(BJ)": {"bonds_to_the_centre": [{"ligand": "I", "count": 1, "distances_Å": {"Zn–I": 2.491}, "bond_order": 0.6, "relaxed_force_constant_N_per_m": 120, "ligand's_intrinsic_charge_e": -0.66}], "centre's_charge_e": {"intrinsic": 0.66, "Bader": 0.42}, "centre's_intrinsic_spin_population": 0.66, "dipole_moment_D": 2.27, "highest_filled_level_eV": -6.36, "orbital_gap_eV": 2.77, "zero_point_energy_kJ_per_mol": 1.3, "entropy_at_298_K_J_per_mol_K": 264, "strongest_harmonic_infrared_bands_[cm⁻¹,km/mol]": [[217, 15]], "atoms_Å": "Zn 0.000 0.000 0.000; I 0.054 0.879 2.330"}}, {"species": "Cl", "name": "chlorine atom", "formula": "Cl", "smiles": "[Cl]", "spin": "doublet", "⟨S²⟩_in_ωB97M-V": 0.752}], "run_times": ["search over shapes, conformers and spins, with the learned potential OrbMol-v2, 2 runs (2 to 3 atoms): 12 to 15 s each on 4 vCPUs (AMD EPYC, Intel Xeon).", "PBE0-D3(BJ) relaxations and vibrations, in our DFT code, 3 runs (1 to 3 atoms): 5 to 142 s each on 4 vCPUs (AMD EPYC, Intel Xeon).", "single points in four functionals, with PBE0's charges and bond orders, in our DFT code, 3 runs (1 to 3 atoms): 7 to 59 s each on 4 vCPUs (AMD EPYC, Intel Xeon).", "PBE0 single points without and with spin–orbit coupling, in our DFT code, 3 runs (2 to 3 atoms): 3 to 18 s each on 4 vCPUs (AMD EPYC).", "CCSD(T) in a triple-zeta basis, and MP2 in a quadruple-zeta one, in our DFT code (3 atoms): 13 s on 8 vCPUs (AMD EPYC).", "CCSD(T) in a triple-zeta basis, and MP2 in a quadruple-zeta one, in our DFT code, 2 runs (1 to 2 atoms): 4 to 27 s each on 4 vCPUs (AMD EPYC).", "PBE0-D3(BJ) single points of the two unrelaxed fragments, in our DFT code (2 atoms): 5 s on 4 vCPUs (AMD EPYC)."]}